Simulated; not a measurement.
{"formula": "Rb2U3TaO12", "space_group": "C2/m", "property": "refractive index and optical absorption", "method": {"name": "r²SCAN+U by independent particles, moved to HSE06's gap, without excitons, local fields, phonons or spin–orbit coupling", "program": "dft", "known_error": "We have no test on magnets, and in our tests on 54 other crystals with direct gaps over 1.2 eV, it missed the refractive index measured below the gap by 3% on average."}, "notes": ["In a magnet one shift for all transitions is crude, and those within an ion's own shell, which colour many such crystals, are missing. With uranium, spin–orbit coupling could lower the edge by anything from almost nothing to about 1.2 eV, and no value from this spectrum is corrected for that. If p, d or f levels of uranium form a band edge, spin–orbit coupling mixes them, which can brighten a weak or forbidden transition, though not one that parity forbids, and can shrink the spread between polarisations. r²SCAN+U misplaces the f levels of uranium, so the transitions from or to them are unreliable.", "Spin–orbit coupling, which is left out, splits a partly filled f shell, and may change the gap and this spectrum markedly.", "The onsets share the error of HSE06's gap. We have no test on such magnets, and in our tests on four magnetic dioxides of actinides HSE06 missed the measured gap by 0.3 eV on average.", "The remaining notes are on the crystal's structure and ground state.", "The ground state's moments on uranium are the spins alone, without the orbital moments that spin–orbit coupling brings. The real moments on uranium, and their order, may be quite different, or they may vanish.", "In our tests on UO₂, CeO₂ and CeF₃, the gap in r²SCAN+U was about 1 to 3 eV too narrow (against the measured gaps in Chen and Kaltsoyannis, J. Phys. Chem. C 126, 11426, 2022; Lukens et al., Chemical Science, 2023; and Itoh et al., Journal of Luminescence, 2009).", "With spin–orbit coupling a gap in r²SCAN+U is usually too narrow, so it needn't be nearer the real one than the gap without.", "r²SCAN+U can choose the wrong magnetic order, or give one to a crystal that really has none.", "With a U, an order of the f orbitals can distort a crystal far more than it really does."], "caution": "Some of these results are doubtful; see the notes after them.", "values": {"refractive_index_at_long_wavelengths": 1.96, "electronic_permittivity": 3.83, "refractive_index_at_589_nm": 2.02, "refractive_index_at_589_nm_by_polarisation": {"perpendicular to the bc plane": 2.01, "along b": 2.02, "along c": 2.02}, "birefringence_at_long_wavelengths": 0.012, "birefringence_at_589_nm": 0.011, "abbe_number": 21, "onset_of_direct_absorption_at_1_per_μm_eV": 2.89, "onset_above_band_gap_eV": 0.03, "onset_of_direct_absorption_at_10_per_μm_eV": 4.42, "direct_absorption_at_589_nm_per_μm": 0, "efficiency_of_an_ideal_solar_cell_0.5_μm_thick_by_direct_absorption_percent": 1.2}, "structure": {"cell": {"a": 13.18, "b": 7.933, "c": 7.624, "beta": 123.57}, "sites": [["Rb", "4i", 0.3426, 0, 0.061], ["U", "2a", 0, 0, 0], ["U", "4f", 0.25, 0.25, 0.5], ["Ta", "2c", 0, 0, 0.5], ["O", "4i", 0.0632, 0, 0.803], ["O", "4i", 0.3162, 0, 0.5635], ["O", "8j", 0.1208, 0.1774, 0.558], ["O", "8j", 0.1335, 0.1965, 0.1849]], "relaxed_in": "r²SCAN+U (U = 1 eV on uranium)", "starting_structure": "a calculated one from the Alexandria database"}, "ground_state": {"method": "r²SCAN+U", "program": "dft", "energy_above_hull_meV_per_atom": 44, "magnetic_order": "antiferromagnetic", "kind_of_order_is_decided_in_this_method": false}, "notes_on_the_results": {"notes": ["Every transition is moved up by 1.42 eV, which makes the least direct gap 2.86 eV, as in HSE06. That is also its band gap.", "The transition across r²SCAN+U's least direct gap is forbidden or nearly so: its Kane energy 2|p|²/m is under 0.01 eV. The first transition at that point whose mean Kane energy is 1 eV or more lies 2.00 eV higher.", "Some polarisation reaches 1 per μm at 2.86 eV, but from 2.96 to 4.17 eV none does, and only at 4.20 eV do they all. The first polarisation lies at 52° from c and the last at 49° from c, 2° apart. In between, the strongest absorption falls back to 0.00 per μm, at 3.08 eV.", "Up to 10 eV, the mean ε₂, smoothed by 0.1 eV, has a peak of 4.6 at 7.8 eV.", "Sunlight (AM1.5G) offers 2.7 mA/cm² above the band gap of 2.86 eV, of which a film 500 nm thick on a mirror, with no reflection at its front, absorbs 0.5. With only the radiative loss of a perfect absorber with that gap, a film's efficiency would be 1.2%.", "A weaker band lies below the main absorption, and the onset at 1 per μm may be either's.", "The remaining notes are on the crystal's structure and ground state.", "The crystal's relaxation began in space group R-3m with 18 atoms in the primitive cell, and didn't keep that symmetry.", "The magnetic order is undecided, since the lowest states are too close to rank with confidence. The spins lie 7.6 Å or more apart and hardly couple, so they would be paramagnetic at all but the lowest temperatures.", "The ground state's band edges weren't searched for again with spin–orbit coupling, so its gap with that may be too wide."]}, "run_times": {"this_property": ["HSE06 single point with band energies, 2 runs (36 atoms, 15 k-points, bands at 5 k-points, spin-polarised): 9.6 to 9.9 min each on 32 vCPUs (Intel Xeon).", "PBEsol+U single point, 2 runs (36 atoms, 4 k-points, spin-polarised): 35 to 62 s each on 4 vCPUs (Intel Xeon).", "PBEsol+U search for the lowest filling of the orbitals (36 atoms, 4 k-points, spin-polarised, light settings): 6.0 min on 4 vCPUs (Intel Xeon).", "r²SCAN+U single point with independent-particle optics, 2 runs (36 atoms, 64 k-points, spin-polarised): 1.8 min (1 k-point for the optics, 131 empty bands) and 75 min (212 empty bands, k·p interpolation between the k-points) on 16 vCPUs.", "Together these used 31 vCPU-hours."]}}